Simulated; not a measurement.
{"formula": "NiFe2O4", "space_group": "Imma", "property": "the elastic constants, and the bulk, shear and Young's moduli", "method": {"name": "small strains, starting from the crystal as relaxed in vdW-DF-cx", "program": "VASP 6.6.1", "run_in": "vdW-DF-cx", "as_run": ["VASP strained the relaxed crystal, in vdW-DF-cx."], "in_general": "The cell is strained slightly along each independent direction, its atoms are relaxed, and the elastic constants are read from the stresses, in the ground state's own method and magnetic order. The moduli are Hill's means for a dense polycrystal at 0 K. They say how a perfect crystal gives at first, and nothing of when it yields or breaks. Our DFT code, VASP or ABINIT gives the forces and stresses, and our own scripts fit the constants to them. Outside our DFT code they also relax the atoms, and they correct VASP's stress for its cutoff.", "caveats": ["The ground state's runs didn't search the filling of the open d or f shell, so a state of lower energy, perhaps with a gap, may have been missed.", "The real crystal is a cubic inverse spinel, with Ni and Fe mixed on the octahedral sites. This is an ordered model of it, in Imma, whose a and b axes lie at 45° to the cube's."]}, "notes": ["VASP strained the relaxed crystal, in vdW-DF-cx."], "structure": {"cell": {"a": 5.79, "b": 5.887, "c": 8.227}, "sites": [["Ni", "4a", 0, 0, 0], ["Fe", "4c", 0.25, 0.25, 0.25], ["Fe", "4e", 0, 0.25, 0.6265], ["O", "8h", 0, 0.0121, 0.2479], ["O", "8i", 0.2372, 0.25, 0.0091]], "relaxed_in": "vdW-DF-cx", "starting_structure": "a calculated one from the Materials Project"}, "values": {"bulk_modulus_in_GPa": null, "shear_modulus_in_GPa": null, "Young's_modulus_in_GPa": null}, "notes_on_the_results": {"notes": ["Stiffness: no result. A strained cell's calculation didn't finish."]}, "run_times": {"this_calculation": ["The learned potential PET-OMat, finite-difference Hessian to precondition DFT's relaxation, 6 runs (14 atoms): 8 to 12 s each on 4 vCPUs (Intel Xeon), summing to 67 s.", "VASP, vdW-DF-cx relaxation in a fixed cell for the elastic constants, 5 runs (14 atoms, 10×10×10 k-mesh, spin-polarised): from 1.8 h (5 steps) to 7.4 h (6 steps) on 16 vCPUs (Intel Xeon), summing to 22 h.", "VASP, vdW-DF-cx relaxation in a fixed cell for the elastic constants, unfinished (14 atoms, 10×10×10 k-mesh, spin-polarised): 8.3 h on 16 vCPUs (AMD EPYC).", "Together these used 479 vCPU-hours."]}}